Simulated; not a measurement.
{"formula": "YbPd3", "space_group": "Pm-3m", "property": "orbital make-up of the electronic states", "method": {"name": "r²SCAN, with Löwdin's projections of the states", "program": "our DFT code", "known_error": "In our tests on 61 crystals, our DFT code and VASP agreed within 0.05 eV on a centre and 1 point on a share nine times in ten, but another choice of orbitals often changes a share by 10 to 60% of itself, and typically moves a centre by 0.1 eV, or by 0.3 for an early metal's d and 0.7 for a metal's p."}, "notes": ["Our DFT code projects the states on free atoms' orbitals, made orthogonal by Löwdin's method, and our own script averages over energy, so counts and shares are approximate.", "A shell's centre is the mean energy of the middle 80% of its filled states, over all its element's atoms, and its marks are the means around their 10% and 90% points. Its count includes its share of the bonds, so a formally empty shell has one too.", "Energies are from the Fermi level, and states are counted down to −12 eV, or −17 for Yb 5d. A shell may have gaps between its marks, so its centre is a mean and needn't be a level. Weight in a distant band can pull a mark far out, and the centre too.", "Densities of states are of both spins, and are converged to about 5%, except beside narrow peaks and in dips. Those at the Fermi level are averaged over about 0.1 eV, so beside a steep edge they take in its tail.", "The rest of the states lies in shells that aren't named, such as most elements' outer s, or in no orbital, as between the atoms. Most metals' empty p shells aren't projected on, so their neighbours' counts and shares take in part of that weight.", "The d shell of Yb is wide enough to take in part of the neighbours' states, so its weight in the filled states and at the Fermi level can be too high.", "These states are calculated without spin–orbit coupling, which would split Yb 4f.", "The remaining notes are on the crystal's structure and ground state.", "r²SCAN binds trivalent Yb too weakly, by about 0.6 eV for each Yb atom beyond its usual error, and divalent YbCl₂ by 0.4, in our tests against measurement. It also puts Yb's filled 4f levels too high, which narrows the gap of a compound of divalent Yb or closes it.", "r²SCAN can give a metal moments that are too large, or that the real one lacks, and can choose the wrong order."], "caution": "The crystal's structure or ground state is in some doubt; see the notes after the results.", "structure": {"cell": {"a": 4.076}, "sites": [["Yb", "1a", 0, 0, 0], ["Pd", "3c", 0, 0.5, 0.5]], "relaxed_in": "r²SCAN", "starting_structure": "a measured one from the Crystallography Open Database"}, "values": {"filled_shells": {"Yb 5d": {"electrons_per_atom": 2.0, "centre_eV": -2.75, "lower_mark_eV": -4.3, "upper_mark_eV": -0.6}, "Yb 4f": {"electrons_per_atom": 13.4, "centre_eV": -1.29, "lower_mark_eV": -2.1, "upper_mark_eV": -0.6}, "Pd 4d": {"electrons_per_atom": 9.4, "centre_eV": -2.42, "lower_mark_eV": -4.0, "upper_mark_eV": -0.8}}, "states_at_the_fermi_level_per_eV_per_atom": 1.72, "mean_states_per_eV_per_atom_in_ranges_from_the_fermi_level": {"−1.5 to 0 eV": 2.89, "−0.3 to 0 eV": 1.35, "0 to 0.3 eV": 0.8, "0 to 1.5 eV": 0.29}, "shares_at_the_fermi_level_percent": {"Yb 4f": 61, "Pd 4d": 26, "Yb 5d": 6, "the rest": 7}, "states_at_the_fermi_level_per_eV_per_atom_of_its_element": {"Yb 5d": 0.42, "Yb 4f": 4.21, "Pd 4d": 0.59}}, "ground_state": {"method": "r²SCAN", "program": "our DFT code", "energy_above_hull_meV_per_atom": 0, "magnetic_order": "antiferromagnetic", "kind_of_order_is_decided_in_this_method": false}, "notes_on_the_results": {"notes": ["Within 1.5 eV of the Fermi level the density of states, per eV and atom and averaged over about 0.1 eV, is highest (5.67) at −1.40 eV. It stays above half of that from −2.28 to −0.98 eV, which reaches beyond those 1.5 eV. Within 1.5 eV of the Fermi level it is lowest (0.064) at the upper end of that range.", "The remaining notes are on the crystal's structure and ground state.", "The magnetic order is undecided, since the lowest states are too close to rank with confidence."]}, "run_times": {"this_property": ["Our DFT code, r²SCAN single point with density of states (8 atoms, 12×12×12 k-mesh, 14×14×14 k-mesh for the density of states, spin-polarised): 1.9 min on 16 vCPUs (Intel Xeon)."]}}